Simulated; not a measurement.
{"formula": "VFe3Al2", "space_group": "Cmmm", "property": "plasma frequency and Fermi velocity", "method": {"name": "r²SCAN", "program": "The DFT code and BoltzTraP2 26.3.1", "known_error": "In our tests on 28 metals, its plasma frequencies missed the measured ones by 13% in the median and were mostly too high, most of all in the magnets Fe and FeSn, at 1.7 and 2.6 times the measured."}, "notes": ["BoltzTraP2 interpolated the bands from 1505 irreducible k-points. The sums over the Fermi surface are at 300 K, without spin–orbit coupling, averaged over magnetic domains. The plasma frequency is Drude's, unscreened. All electrons are taken to have one mean free path λ, which isn't calculated. Correlations that make electrons heavier are left out.", "These are the figures of the magnetic order that is given, and can change much with that order.", "The remaining notes are on the crystal's structure and ground state.", "r²SCAN puts the magnetic metals Cr, Fe and Co too low in energy beside many of their compounds, so one that has been made can seem unstable, most of all where that element is among its competing phases.", "r²SCAN can give a metal moments that are too large, or that the real one lacks, and can choose the wrong order."], "caution": "The crystal's structure or ground state is in some doubt; see the notes after the results.", "values": {"plasma_frequency_eV": 1.82, "rms_fermi_velocity_1e5_m_per_s": 1.56, "resistivity_times_mean_free_path_1e-16_ohm_m2": 26.4, "lowest_plasma_frequency_eV": 1.05, "highest_plasma_frequency_eV": 2.13, "resistivity_times_mean_free_path_along_best_axis_1e-16_ohm_m2": 20.4, "resistivity_times_mean_free_path_along_worst_axis_1e-16_ohm_m2": 55.4}, "structure": {"cell": {"a": 4.087, "b": 12.326, "c": 5.701}, "sites": [["V", "4i", 0, 0.1623, 0], ["Fe", "4k", 0, 0, 0.2471], ["Fe", "8n", 0, 0.3301, 0.2401], ["Al", "2b", 0.5, 0, 0], ["Al", "2c", 0.5, 0, 0.5], ["Al", "4j", 0, 0.1658, 0.5]], "relaxed_in": "r²SCAN", "starting_structure": "a calculated one from the Alexandria database"}, "ground_state": {"method": "r²SCAN", "program": "dft", "energy_above_hull_meV_per_atom": 61, "magnetic_order": "antiferromagnetic", "kind_of_order_is_decided_in_this_method": false}, "notes_on_the_results": {"notes": ["The plasma frequency is 2.13 eV along a, 2.06 along b and 1.05 along c, with a root mean square of 1.82. On their own k-mesh, these sums have 0.62 states per eV and atom at the Fermi level.", "The resistivity times λ is 20.4 × 10⁻¹⁶ Ω m² along a, 21.5 along b and 55.4 along c, with a harmonic mean of 26.4.", "The remaining notes are on the crystal's structure and ground state.", "The magnetic order is undecided, since the lowest states are too close to rank with confidence.", "In its magnetic order, a distortion strains the crystal by up to 0.6%, which is averaged out in the structure that is given."]}, "run_times": {"this_property": ["r²SCAN single point with band energies, 12 runs (24 atoms, 288 k-points, spin-polarised): from 48 s (bands at 77 k-points) to 2.0 min (bands at 320 k-points) on 16 vCPUs (AMD EPYC), summing to 19 min.", "BoltzTraP2, band interpolation and Boltzmann transport, 4 runs (24 atoms, 22 bands): from 6 s (77 irreducible k-points) to 16 s (1,505 irreducible k-points) on 4 vCPUs (AMD EPYC), summing to 39 s.", "Together these used 5.2 vCPU-hours."]}}